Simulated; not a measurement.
{"conductor": "Ti (hcp)", "space_group": "P6_3/mmc (194)", "shape": "a free-standing (0001) film", "atoms_in_the_bare_cut's_repeat": "Ti6", "nominal_thickness_nm_at_r²SCAN's_lattice": 1.39, "series": ["The (0001) films of Ti (hcp)"], "about": "The ballistic conductance counts the channels that are open along the current, with the atoms at rest. It's the most that this perfect periodic structure could pass, with ideal contacts, and isn't a resistivity: a real line conducts far less once it's longer than a mean free path, and roughness can scatter its surface's states most.", "method": "Plane-wave PAW DFT in VASP, in r²SCAN, PBEsol and RPBE, at 450 eV, with the datasets Ti_pv, about 15 Å of vacuum and no dipole correction. The structure is r²SCAN's, and in PBEsol and RPBE it's scaled evenly to that method's own bulk volume, without being relaxed again. The self-consistent run, which gives the work function, has a Gaussian smearing of 0.06 eV, and k-points that span 60 Å or more. In its fixed potential we took the bands and their slopes at 1002 k-points in r²SCAN, on a mesh that is 3 times as fine near the Fermi level. Our own script then continued each level linearly across its cell of that mesh, found the chemical potential at 300 K, and averaged the number of open channels over the electrons' energies. The bulk's values are calculated likewise, along the same direction. The nominal thickness is that of a layer that holds the conductor's atoms at the bulk's mean volume for an atom. The excess energy is at 0 K, over as much of the bulk crystal as its atoms make. 1 fΩ m² is 10⁻¹⁵ Ω m², and one quantum is 77.5 µS.", "structure_found_by": "It's a flat cut through the crystal. It keeps r²SCAN's bulk lattice along its plane, in the shortest repeat. PBEsol relaxed all its atoms, both as cut and from a shaken start with no symmetry. The shaken one ended no lower, to within 4 meV, so r²SCAN then relaxed the other. Longer repeats and other packings weren't searched, so it needn't be the lowest form, and a real film might reconstruct or break up. r²SCAN's relaxation has 0.1 eV of smearing, and k-points that span 40 Å or more. With those it also tried a start with parallel moments and one with mixed signs. The cell is 0.197 eV lower with moments, so it was relaxed again with them, and the other methods start from those. Each method's final run also started from larger moments, whose state is taken, with no further relaxation, if it's over 3 meV lower. Another magnetic order may be lower still.", "tests": "Our sums gave free electrons' exact conductance within 1% in one, two and three dimensions, but they can miscount at a node or a small gap, usually upwards, unless the mesh there is very fine. Several metals' bulk conductances are within about 1% of those that a second code, our DFT code, gave by another method, and CoSi's and CuAl2's within 3%. A finer mesh moved most tested bulks' by at most about 1%. In seven films, of Cu, Ru, Mo, NiAl, MoP, CoSi and NbAs, a cutoff of 600 eV, 5 Å more vacuum, denser k-points or a finer mesh for the bands moved r²SCAN's conductance by at most 1.1%, its excess energy by 0.4% and its work function by 0.03 eV (0.7%). ", "lab_check": "The conductance hasn't been checked against measurements. The work functions missed our check, on 24 clean faces of ten elements, in films of 1.5 nm or more, against Derry, Kern and Worth's recommended values (as arXiv:1902.07811 quotes them). On average r²SCAN's were 0.28 eV (5.9%) off, PBEsol's 0.20 eV (4.2%) and RPBE's 0.41 eV (8.7%), mostly too low, where our mark was 5%. Their changes between faces were 38 to 43% off, against a mark of 35%, though about 89% had the right sign.", "doubts": ["Some of these results are doubtful; see the notes after them."], "results": {"r²SCAN": {"ballistic_conductance_along": {"[11-20]": {"in_quanta_of_2e2_over_h_per_nm_of_width": 9.91, "per_area_of_the_cross_section_per_fOhm_m2": 0.552, "the_bulk's_per_fOhm_m2": 0.612, "over_the_bulk's": 0.901, "quanta_with_the_chemical_potential_shifted_by_eV": {"-0.2": 8.01, "-0.1": 8.92, "+0.1": 11.8, "+0.2": 16.0}, "percent_in_the_up_spin": 59, "conductivity_over_the_bulk's_if_all_states_had_one_lifetime": 0.798}, "[1-100]": {"in_quanta_of_2e2_over_h_per_nm_of_width": 9.78, "per_area_of_the_cross_section_per_fOhm_m2": 0.545, "the_bulk's_per_fOhm_m2": 0.595, "over_the_bulk's": 0.916, "quanta_with_the_chemical_potential_shifted_by_eV": {"-0.2": 7.92, "-0.1": 8.81, "+0.1": 11.6, "+0.2": 15.4}, "percent_in_the_up_spin": 59, "conductivity_over_the_bulk's_if_all_states_had_one_lifetime": 0.798}}, "density_of_states_at_the_chemical_potential_per_eV_and_atom_of_the_conductor": 0.769, "the_bulk's_density_of_states": 0.801, "work_function_eV": 4.0, "excess_energy_eV_per_atom": 0.308, "excess_energy_per_nominal_surface_J_m2": 1.98, "moments_in_the_atoms'_spheres_muB": {"least": -0.28, "most": 0.9, "sum": 1.32}}, "PBEsol": {"lengths_scaled_by": 0.9885, "ballistic_conductance_along": {"[11-20]": {"in_quanta_of_2e2_over_h_per_nm_of_width": 15.8, "per_area_of_the_cross_section_per_fOhm_m2": 0.893, "the_bulk's_per_fOhm_m2": 0.653, "over_the_bulk's": 1.37, "quanta_with_the_chemical_potential_shifted_by_eV": {"-0.2": 16.0, "-0.1": 16.1, "+0.1": 17.0, "+0.2": 18.2}, "percent_in_the_up_spin": 51, "conductivity_over_the_bulk's_if_all_states_had_one_lifetime": 1.1}, "[1-100]": {"in_quanta_of_2e2_over_h_per_nm_of_width": 15.4, "per_area_of_the_cross_section_per_fOhm_m2": 0.87, "the_bulk's_per_fOhm_m2": 0.63, "over_the_bulk's": 1.38, "quanta_with_the_chemical_potential_shifted_by_eV": {"-0.2": 15.7, "-0.1": 15.6, "+0.1": 16.8, "+0.2": 18.1}, "percent_in_the_up_spin": 51, "conductivity_over_the_bulk's_if_all_states_had_one_lifetime": 1.1}}, "density_of_states_at_the_chemical_potential_per_eV_and_atom_of_the_conductor": 1.32, "the_bulk's_density_of_states": 0.924, "work_function_eV": 4.52, "excess_energy_eV_per_atom": 0.33, "excess_energy_per_nominal_surface_J_m2": 2.17, "moments_in_the_atoms'_spheres_muB": {"least": -0.03, "most": 0.13, "sum": 0.22}}, "RPBE": {"lengths_scaled_by": 1.0106, "ballistic_conductance_along": {"[11-20]": {"in_quanta_of_2e2_over_h_per_nm_of_width": 11.4, "per_area_of_the_cross_section_per_fOhm_m2": 0.629, "the_bulk's_per_fOhm_m2": 0.62, "over_the_bulk's": 1.01, "quanta_with_the_chemical_potential_shifted_by_eV": {"-0.2": 10.9, "-0.1": 10.1, "+0.1": 13.9, "+0.2": 18.3}, "percent_in_the_up_spin": 51, "conductivity_over_the_bulk's_if_all_states_had_one_lifetime": 0.83}, "[1-100]": {"in_quanta_of_2e2_over_h_per_nm_of_width": 11.3, "per_area_of_the_cross_section_per_fOhm_m2": 0.622, "the_bulk's_per_fOhm_m2": 0.601, "over_the_bulk's": 1.03, "quanta_with_the_chemical_potential_shifted_by_eV": {"-0.2": 10.6, "-0.1": 9.93, "+0.1": 13.7, "+0.2": 17.7}, "percent_in_the_up_spin": 51, "conductivity_over_the_bulk's_if_all_states_had_one_lifetime": 0.83}}, "density_of_states_at_the_chemical_potential_per_eV_and_atom_of_the_conductor": 1.19, "the_bulk's_density_of_states": 0.956, "work_function_eV": 3.99, "excess_energy_eV_per_atom": 0.285, "excess_energy_per_nominal_surface_J_m2": 1.8, "moments_in_the_atoms'_spheres_muB": {"least": -0.15, "most": 0.7, "sum": 1.14}}}, "agreement_on_the_conductance_per_area": {"[11-20]": {"range_across_methods_as_percent_of_their_mean": 49, "it_is": "above the bulk's in some methods, and below it in others"}, "[1-100]": {"range_across_methods_as_percent_of_their_mean": 48, "it_is": "above the bulk's in some methods, and below it in others"}}, "inside_the_film": {"about": "In r²SCAN. The shares of the conductance along [11-20] weigh each state by its projections on the atoms' spheres, which favour d orbitals.", "layers": 6, "spacings_of_the_top_layers_in_the_bulk_and_here_A": [[2.319, 2.198], [2.319, 2.413], [2.319, 2.268]], "percent_of_the_conductance_by_layer_from_the_top": [["Ti", 16.6], ["Ti", 16.6], ["Ti", 16.8], ["Ti", 16.8], ["Ti", 16.6], ["Ti", 16.6]]}, "structure_in_r²SCAN": {"repeat_A": [[2.9357, 0.0, 0.0], [1.4679, 2.5424, 0.0]], "currents'_directions": {"[11-20]": [1.0, 0.0, 0.0], "[1-100]": [0.0, -1.0, 0.0]}, "atoms_A": [["Ti", 2.936, 1.695, 7.555], ["Ti", 1.468, 0.847, 9.753], ["Ti", 2.936, 1.695, 12.166], ["Ti", 1.468, 0.847, 14.434], ["Ti", 2.936, 1.695, 16.847], ["Ti", 1.468, 0.847, 19.045]], "their_moments_muB": [0.9, -0.28, 0.04, 0.04, -0.28, 0.9]}, "notes_on_the_results": {"doubts": ["It has moments in r²SCAN, unlike the bulk in these runs. r²SCAN tends to overestimate a metal's moments, so they may be too large or spurious.", "The methods differ by over half on the largest moment, which is part of their spread."]}, "run_times": ["r²SCAN relaxation of a bulk crystal, in VASP, 2 runs (2 atoms): 20 to 37 s each on 16 vCPUs (Intel Xeon).", "r²SCAN bands of a bulk crystal, in VASP (2 atoms): 178 s on 16 vCPUs (AMD EPYC).", "PBEsol relaxation of a bulk crystal, in VASP, 2 runs (2 atoms): 11 to 24 s each on 16 vCPUs (AMD EPYC, Intel Xeon).", "PBEsol bands of a bulk crystal, in VASP (2 atoms): 70 s on 16 vCPUs (AMD EPYC).", "RPBE relaxation of a bulk crystal, in VASP, 2 runs (2 atoms): 8 to 22 s each on 16 vCPUs (AMD EPYC, Intel Xeon).", "RPBE bands of a bulk crystal, in VASP (2 atoms): 111 s on 16 vCPUs (Intel Xeon).", "PBEsol relaxation of a film, in VASP, 2 runs (6 atoms): 105 to 206 s each on 16 vCPUs (AMD EPYC, Intel Xeon).", "r²SCAN relaxation of a film, in VASP, 2 runs (6 atoms): 151 to 474 s each on 16 vCPUs (AMD EPYC, Intel Xeon).", "r²SCAN single point of a film, in VASP, 3 runs (6 atoms): 228 to 375 s each on 16 vCPUs (AMD EPYC).", "r²SCAN relaxation of a film, in VASP, which ended unfinished (6 atoms): 469 s on 16 vCPUs (AMD EPYC).", "r²SCAN bands of a film, in VASP (6 atoms): 4,049 s on 16 vCPUs (AMD EPYC).", "r²SCAN single point of a bulk crystal, in VASP (2 atoms): 41 s on 16 vCPUs (AMD EPYC).", "PBEsol bands of a film, in VASP (6 atoms): 1,554 s on 16 vCPUs (AMD EPYC).", "PBEsol single point of a film, in VASP (6 atoms): 359 s on 16 vCPUs (AMD EPYC).", "PBEsol single point of a bulk crystal, in VASP (2 atoms): 23 s on 16 vCPUs (AMD EPYC).", "RPBE bands of a film, in VASP (6 atoms): 1,853 s on 16 vCPUs (Intel Xeon).", "RPBE single point of a film, in VASP (6 atoms): 124 s on 16 vCPUs (AMD EPYC).", "RPBE single point of a bulk crystal, in VASP (2 atoms): 43 s on 16 vCPUs (Intel Xeon)."]}